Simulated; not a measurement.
{"formula": "MnPd7Sb2As2", "space_group": "I4/mmm", "property": "Mössbauer parameters", "of": {"nucleus": "121Sb"}, "method": {"name": "r²SCAN", "program": "dft", "known_error": "In our tests its isomer shifts missed 16 measured ones by 0.5 mm/s on average, and its quadrupole couplings missed 83 measured ones of various elements, three of them Sb's, by 10% in the median."}, "notes": ["The parameters are for atoms at rest. Velocities are for the γ ray of 37.13 keV. The coupling is eQVzz, for the ground level's tabulated quadrupole moment Q of −543 mb (Stone, IAEA, INDC(NDS)-0833, 2021).", "The hyperfine field rests on the calculated magnetic order, leaves out its orbital and dipolar parts, and isn't given as a value. At Sb in Pd₂MnSb it was 15% too large (Phys. Rev. C 13, OSTI 7362589).", "The isomer shift is against InSb, from the density at the nucleus by a straight line that is fitted to the measured shifts of 16 sites. In our tests that line put InSb itself at +0.47 mm/s, and not at zero. How well it ranks similar crystals hasn't been tested.", "Spin–orbit coupling is left out, which can move the gradients at and beside Sb. In our tests it moved some heavy elements' by next to nothing, and Bi's in Bi₂Se₃ by over half.", "The gradients are those of the magnetic state, whose order, uneven filling of the orbitals or slight distortion can give a site a gradient or an asymmetry that the structure's symmetry forbids.", "The remaining notes are on the crystal's structure and ground state.", "r²SCAN can give a metal moments that are too large, or that the real one lacks, and can choose the wrong order."], "caution": "Some of these results are doubtful; see the notes after them.", "structure": {"cell": {"a": 3.882, "c": 30.097}, "sites": [["Mn", "2a", 0, 0, 0], ["Pd", "2b", 0, 0, 0.5], ["Pd", "4e", 0, 0, 0.3022], ["Pd", "8g", 0, 0.5, 0.0666], ["Sb", "4e", 0, 0, 0.2131], ["As", "4e", 0, 0, 0.3842]], "relaxed_in": "r²SCAN", "starting_structure": "a calculated one from the Alexandria database"}, "values": {"sites": {"Sb": {"isomer_shift_mm_per_s": -1.55, "quadrupole_coupling_mm_per_s": 3.04, "Vzz_1e21_V_per_m2": -6.93, "asymmetry": 0, "Vzz_axis": "along c (towards a neighbouring Pd)", "contact_hyperfine_field_T": null}}}, "ground_state": {"method": "r²SCAN", "program": "dft", "energy_above_hull_meV_per_atom": 79, "magnetic_order": "ferromagnetic"}, "notes_on_the_results": {"notes": ["At Sb, a coarser mesh of k-points changes the quadrupole coupling by 0.22 mm/s.", "At Sb the calculation gives a contact hyperfine field of −2.3 T, counted as positive along the crystal's net spin moment.", "By Löwdin's projections, Sb's valence shell holds 1.75 s and 3.19 p electrons, of which the p orbital along the axis of Vzz holds 1.08 electrons, and the two across it 1.05 each on average. These counts move charge from anions to cations, so they compare only between sites with like neighbours, and to about 0.03 electron. In our tests an imbalance of under 0.2 electron followed the gradient poorly. In a few test crystals an s electron was worth about −19 mm/s of shift, and a p electron +1."]}, "run_times": {"this_property": ["r²SCAN single point with electric field gradients, 2 runs (12 atoms, spin-polarised): 52 s (400 k-points) and 97 s (1,024 k-points) on 16 vCPUs (Intel Xeon).", "r²SCAN single point (12 atoms, 400 k-points, spin-polarised): 68 s on 16 vCPUs (Intel Xeon).", "Together these used 58 vCPU-minutes."]}}